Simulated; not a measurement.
{"formula": "Na2PdIrF8", "space_group": "P-1", "property": "orbital make-up of the electronic states", "method": {"name": "r²SCAN, with Löwdin's projections of the states", "program": "our DFT code", "known_error": "In our tests on 61 crystals, our DFT code and VASP agreed within 0.05 eV on a centre and 1 point on a share nine times in ten, but another choice of orbitals often changes a share by 10 to 60% of itself, and typically moves a centre by 0.1 eV, or by 0.3 for an early metal's d and 0.7 for a metal's p."}, "notes": ["Our DFT code projects the states on free atoms' orbitals, made orthogonal by Löwdin's method, and our own script averages over energy, so counts and shares are approximate.", "A shell's centre is the mean energy of the middle 80% of its filled states, over all its element's atoms, and its marks are the means around their 10% and 90% points. Its count includes its share of the bonds, so a formally empty shell has one too.", "What a shell has below the lowest energy that is counted, as in the 2s bands of N, O and F, is left out, so its count can be short.", "Energies are from the valence-band top, and states are counted down to −12 eV. A shell may have gaps between its marks, so its centre is a mean and needn't be a level. Weight in a distant band can pull a mark far out, and the centre too.", "The shares of the highest filled and the lowest empty state are means over any states that are degenerate with them. Those within 0.3 eV can differ, since a flatter band nearby can outweigh that state.", "The rest of the states lies in shells that aren't named, such as most elements' outer s, or in no orbital, as between the atoms. Most metals' empty p shells aren't projected on, so their neighbours' counts and shares take in part of that weight.", "These states are calculated without spin–orbit coupling, which would split Ir 5d.", "The remaining notes are on the crystal's structure and ground state.", "The magnetic orders were compared without spin–orbit coupling, which is strong on Ir, and can change which is lowest.", "r²SCAN can choose the wrong magnetic order, or give one to a crystal that really has none."], "caution": "The crystal's structure or ground state is in some doubt; see the notes after the results.", "values": {"filled_shells": {"Pd 4d": {"electrons_per_atom": 8.4, "centre_eV": -1.12, "lower_mark_eV": -5.2, "upper_mark_eV": -0.1}, "Ir 5d": {"electrons_per_atom": 6.4, "centre_eV": -3.52, "lower_mark_eV": -7.4, "upper_mark_eV": -0.4}, "F 2p": {"electrons_per_atom": 5.6, "centre_eV": -4.6, "lower_mark_eV": -6.8, "upper_mark_eV": -2.5}}, "shares_within_0.3_eV_of_the_valence_band_top_percent": {"Pd 4d": 74, "F 2p": 18, "Ir 5d": 4, "the rest": 4}, "shares_within_0.3_eV_of_the_conduction_band_bottom_percent": {"Ir 5d": 69, "F 2p": 29, "the rest": 1}, "shares_of_the_highest_filled_state_percent": {"Pd 4d": 75, "F 2p": 15, "Ir 5d": 5, "the rest": 5}, "shares_of_the_lowest_empty_state_percent": {"Ir 5d": 69, "F 2p": 28, "the rest": 2}, "other_spins_edge_below_the_valence_band_top_eV": 0.01, "other_spins_edge_above_the_conduction_band_bottom_eV": 0.98, "top_and_bottom_have_opposite_spins": false}, "structure": {"cell": {"a": 4.899, "b": 4.912, "c": 6.998, "alpha": 87.27, "beta": 85.86, "gamma": 86.47}, "sites": [["Na", "2i", 0.4825, 0.4729, 0.7564], ["Pd", "1a", 0, 0, 0], ["Ir", "1b", 0, 0, 0.5], ["F", "2i", 0.1585, 0.1317, 0.7313], ["F", "2i", 0.2561, 0.1646, 0.3178], ["F", "2i", 0.2454, 0.6786, 0.5088], ["F", "2i", 0.2745, 0.6965, 0.0026]], "relaxed_in": "r²SCAN", "starting_structure": "a calculated one from the Alexandria database"}, "ground_state": {"method": "r²SCAN", "program": "our DFT code", "energy_above_hull_meV_per_atom": 36, "magnetic_order": "ferromagnetic", "kind_of_order_is_decided_in_this_method": false}, "notes_on_the_results": {"notes": ["The remaining notes are on the crystal's structure and ground state.", "The magnetic order is undecided, since the lowest states are too close to rank with confidence.", "Without a U, the gap in r²SCAN of a compound with moments on an open d shell can be several times too narrow."]}, "run_times": {"this_property": ["Our DFT code, r²SCAN single point with density of states (12 atoms, 180 k-points, 1,152-point k-mesh for the density of states, spin-polarised): 2.3 min on 16 vCPUs (Intel Xeon)."]}}